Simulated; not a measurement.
{"material": "amorphous Al₅₀Si₂₀Hf₁₈La₁₂ oxide", "family": "amorphous high-κ oxides", "design": {"base": "Al", "second": "La", "second_percent": 12, "third": "Hf", "third_percent": 18, "fourth": "Si", "fourth_percent": 20, "nitrogen": 0}, "nominal_atomic_percent": {"Al": 18.59, "Hf": 6.69, "La": 4.46, "O": 62.83, "Si": 7.43}, "method": "One cell of this glass, which learned potentials quenched from the melt and DFT then relaxed. One cell's values scatter about the glass's. Springs kept the hot anions from pairing. So fast a quench leaves more disorder than a real glass has, and the composition may really crystallise or unmix. VASP then calculated the cells in r²SCAN+rVV10 at one k-point, without spin. A cell counts as relaxed if no force is over 0.15 eV/Å. A learned potential proposes how the ions follow a strain or a field, and directions in which it slides are pinned. That can leave one cell's modulus a fifth too high. The moduli are Voigt's averages, an upper bound. Neighbours are counted within 1.32 times the cation's usual distance to its three nearest anions, and their means are over the cations. The mean bond length averages each kind of bond's median. The formation energy is from the elements' crystals and molecules, whose runs had their own cutoff and k-meshes, with no correction. The electrons' responses are plain r²SCAN's. The spectrum is of independent electrons on a finer mesh, with the empty bands raised by HSE06's shift. Tauc's line is fitted where α is 30,000 to 200,000 per cm, and no gap is given where it ends well below the cells' lowest transitions. The index is at 633 nm, from ε∞ in a finite field, with that spectrum's dispersion.", "check_against_measurements": {"summary": "Against measurements on dense films and bulk glasses of oxides and oxynitrides, this method's mean error, and its root-mean-square error in a change, were: density 1% low and 5% (45 cases); Young's modulus 18% low and 21% (29 cases); index 1% high and 3% (34 cases); dielectric constant κ 3% low and 37% (76 cases); Tauc gap 13% low and 23% (31 cases, and 1 with no value). Over amorphous materials of all sorts, they were 1% high and 2% for 50 bond lengths, and 1% high and 13% for 53 coordination numbers. No formation energy or thermal conductivity was compared.", "properties": {"density": {"bar": "met", "least_change_taken_as_resolved": "12%"}, "Young's modulus": {"bar": "missed, with an error in a change of 21% (23% among films), against a bar of 11% and 64% for predicting no change", "least_change_taken_as_resolved": "26%"}, "refractive index": {"bar": "missed, with an error in a change of 4.1% among films, against a bar of 3.5% and 19% for predicting no change", "least_change_taken_as_resolved": "7%"}, "dielectric constant κ": {"bar": "missed, with an error in a change of 37% (45% among films), against a bar of 15% and 90% for predicting no change", "least_change_taken_as_resolved": "57%"}, "Tauc gap": {"bar": "missed, with an error in a change of 23%, against a bar of 9% and 39% for predicting no change", "least_change_taken_as_resolved": "26%"}, "mean bond length": {"bar": "missed, with an error in a change of 2.7% among films, against a bar of 2% and 22% for predicting no change", "least_change_taken_as_resolved": "4%"}, "mean coordination number": {"bar": "missed, with an error in a change of 13% (15% among films), against a bar of 10% and 69% for predicting no change", "least_change_taken_as_resolved": "17%"}}}, "atoms_in_the_cell": {"Al": 18, "Hf": 6, "La": 4, "O": 61, "Si": 8}, "density_g_per_cm3": 4.571, "youngs_modulus_gpa": 109.091, "mean_coordination": 4.917, "mean_bond_length_angstrom": 1.942, "formation_energy_ev_per_atom": -3.306, "bulk_modulus_gpa": 90.974, "shear_modulus_gpa": 41.953, "failures": [], "structure_from_the_learned_potential": {"cubic_cell_side_angstrom": 10.665, "positions_angstrom": {"Al": [[7.642, 5.887, 9.592], [6.442, 3.188, 10.213], [0.301, 10.119, 9.538], [2.161, 3.733, 2.654], [9.081, 0.911, 5.974], [7.131, 6.262, 4.839], [0.645, 2.611, 0.246], [1.369, 2.211, 8.208], [7.039, 10.19, 4.205], [3.674, 5.334, 4.818], [9.962, 5.767, 3.89], [5.692, 7.765, 10.608], [1.46, 3.837, 5.512], [9.604, 8.57, 5.318], [6.432, 5.512, 1.646], [1.293, 10.389, 6.52], [3.075, 8.202, 8.44], [9.884, 2.942, 3.405]], "Hf": [[2.122, 7.349, 3.166], [2.682, 0.451, 3.169], [4.02, 8.958, 5.414], [4.025, 1.802, 5.883], [5.44, 2.056, 2.445], [7.412, 0.149, 0.626]], "La": [[9.127, 4.177, 7.263], [3.29, 4.97, 10.41], [8.652, 7.822, 2.116], [4.034, 1.173, 9.552]], "O": [[7.854, 2.033, 10.306], [9.285, 2.142, 4.812], [6.887, 0.464, 2.651], [2.948, 6.612, 9.103], [0.026, 5.23, 5.45], [7.742, 6.185, 0.619], [6.807, 6.89, 6.431], [2.371, 9.056, 6.987], [2.807, 5.326, 3.156], [0.764, 7.713, 5.146], [9.256, 4.491, 3.043], [4.776, 3.306, 9.672], [2.851, 9.203, 3.69], [0.842, 0.481, 8.113], [2.303, 5.493, 6.038], [6.167, 3.796, 1.264], [9.193, 10.182, 1.515], [2.34, 0.551, 5.305], [4.341, 8.801, 10.101], [4.558, 7.98, 7.31], [3.207, 3.501, 5.066], [5.692, 1.255, 0.589], [0.206, 6.827, 2.777], [8.847, 6.948, 4.571], [10.071, 2.102, 1.794], [0.642, 0.619, 0.309], [0.627, 6.661, 7.667], [5.761, 9.069, 4.572], [3.327, 2.421, 2.286], [10.346, 8.455, 9.466], [8.573, 9.361, 4.077], [6.808, 9.211, 7.732], [9.097, 6.211, 8.731], [7.701, 4.592, 5.503], [6.862, 8.92, 0.593], [9.165, 0.087, 9.599], [6.359, 7.059, 9.065], [2.041, 2.632, 9.78], [3.22, 10.441, 1.252], [3.017, 1.941, 7.546], [5.736, 2.797, 6.281], [6.256, 0.903, 8.555], [7.353, 0.314, 5.887], [10.308, 10.269, 5.861], [5.104, 6.349, 0.788], [6.455, 3.047, 3.77], [6.845, 6.401, 3.088], [9.313, 8.164, 6.984], [1.323, 3.976, 1.15], [7.36, 4.265, 9.109], [2.082, 9.382, 9.705], [3.603, 7.122, 4.673], [8.796, 1.786, 7.559], [5.403, 5.137, 4.954], [0.69, 3.196, 6.937], [4.535, 0.964, 3.984], [4.836, 10.642, 6.607], [0.962, 3.242, 3.876], [2.547, 7.838, 1.289], [0.719, 0.142, 2.936], [10.218, 2.666, 9.448]], "Si": [[0.994, 6.446, 6.133], [6.322, 3.788, 5.172], [10.447, 0.5, 1.711], [2.996, 9.094, 0.385], [6.357, 0.018, 7.236], [6.155, 7.751, 7.559], [8.966, 1.623, 9.175], [9.976, 7.496, 8.254]]}}, "structure_relaxed_by_dft": {"cubic_cell_side_angstrom": 10.637, "positions_angstrom": {"Al": [[7.57, 5.847, 9.588], [6.42, 3.139, 10.233], [0.306, 10.111, 9.489], [2.165, 3.728, 2.646], [9.055, 0.928, 5.954], [7.122, 6.221, 4.841], [0.646, 2.611, 0.259], [1.349, 2.217, 8.19], [7.026, 10.181, 4.185], [3.691, 5.329, 4.819], [9.947, 5.762, 3.849], [5.642, 7.719, 10.59], [1.47, 3.829, 5.48], [9.588, 8.556, 5.293], [6.362, 5.501, 1.68], [1.277, 10.377, 6.49], [3.072, 8.219, 8.413], [9.856, 2.94, 3.374]], "Hf": [[2.126, 7.347, 3.166], [2.653, 0.47, 3.165], [4.015, 8.953, 5.399], [4.026, 1.797, 5.868], [5.444, 2.024, 2.451], [7.38, 0.138, 0.521]], "La": [[9.161, 4.244, 7.291], [3.242, 4.954, 10.316], [8.594, 7.811, 2.12], [4.023, 1.167, 9.516]], "O": [[7.893, 2.055, 10.314], [9.244, 2.091, 4.733], [6.842, 0.431, 2.605], [2.877, 6.63, 9.049], [0.083, 5.205, 5.367], [7.652, 6.174, 0.635], [6.792, 6.816, 6.441], [2.348, 9.044, 6.963], [2.785, 5.317, 3.176], [0.78, 7.706, 5.134], [9.239, 4.49, 2.999], [4.768, 3.305, 9.636], [2.859, 9.192, 3.684], [0.819, 0.497, 8.068], [2.334, 5.485, 6.052], [6.127, 3.784, 1.303], [9.129, 10.169, 1.471], [2.322, 0.567, 5.288], [4.318, 8.777, 10.062], [4.536, 7.961, 7.286], [3.216, 3.492, 5.054], [5.709, 1.33, 0.543], [0.205, 6.851, 2.756], [8.833, 6.924, 4.566], [10.072, 2.1, 1.774], [0.629, 0.611, 0.288], [0.524, 6.538, 7.623], [5.77, 9.055, 4.595], [3.328, 2.411, 2.3], [10.371, 8.44, 9.419], [8.556, 9.344, 4.053], [6.808, 9.136, 7.714], [9.012, 6.245, 8.755], [7.722, 4.555, 5.508], [6.823, 8.882, 0.55], [9.136, 0.089, 9.527], [6.279, 6.993, 9.052], [2.045, 2.611, 9.763], [3.239, 10.444, 1.252], [2.992, 1.933, 7.519], [5.738, 2.765, 6.316], [6.347, 0.816, 8.625], [7.34, 0.307, 5.894], [10.272, 10.251, 5.835], [5.025, 6.329, 0.822], [6.456, 2.977, 3.803], [6.8, 6.398, 3.106], [9.285, 8.162, 6.959], [1.337, 3.98, 1.14], [7.344, 4.22, 9.109], [2.092, 9.424, 9.663], [3.625, 7.114, 4.665], [8.787, 1.835, 7.515], [5.416, 5.089, 4.953], [0.697, 3.215, 6.917], [4.523, 0.927, 3.997], [4.83, 10.627, 6.669], [0.972, 3.192, 3.853], [2.501, 7.86, 1.281], [0.704, 0.08, 2.901], [10.225, 2.669, 9.4]], "Si": [[1.011, 6.422, 6.107], [6.341, 3.742, 5.197], [10.402, 0.486, 1.689], [2.982, 9.101, 0.38], [6.374, 10.622, 7.252], [6.123, 7.692, 7.547], [8.947, 1.643, 9.129], [9.928, 7.481, 8.232]]}}, "run_times": ["melt and quench on the learned potential PET-MAD-S 1.6 (with VASP's single points, to correct its pressure), 6 runs (97 to 102 atoms): 3,258 to 8,862 s each on 4 vCPUs (AMD EPYC, Intel Xeon).", "r²SCAN+rVV10 relaxation in VASP, 6 runs (97 to 102 atoms): 265 to 2,814 s each on 16 vCPUs (AMD EPYC, Intel Xeon).", "r²SCAN response to a field in VASP, 4 runs (97 to 102 atoms): 993 to 1,905 s each on 16 vCPUs (AMD EPYC, Intel Xeon).", "r²SCAN+rVV10 force constants in VASP, 4 runs (97 to 102 atoms): 531 to 944 s each on 16 vCPUs (AMD EPYC).", "r²SCAN+rVV10 elastic constants in VASP, 6 runs (97 to 102 atoms): 800 to 1,554 s each on 16 vCPUs (AMD EPYC, Intel Xeon).", "HSE06 levels in VASP, 4 runs (97 to 102 atoms): 123 to 237 s each on 16 vCPUs (AMD EPYC, Intel Xeon).", "r²SCAN optical spectrum in VASP, 4 runs (97 to 102 atoms): 613 to 796 s each on 16 vCPUs (AMD EPYC)."]}